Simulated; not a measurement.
{"formula": "Cu5Zn2", "space_group": "C2/c", "property": "electric field gradients and quadrupole couplings", "method": {"name": "r²SCAN", "program": "dft", "known_error": "In our tests on 74 crystals, 83 quadrupole couplings of various elements lay typically 10% from the measured ones, and within 25% four times in five, though small ones can be far off."}, "notes": ["The gradients are for atoms at rest. Vzz is the tensor's principal value of largest size. A coupling is the size of eQVzz/h, for the isotope's tabulated quadrupole moment Q (Stone, IAEA, INDC(NDS)-0833, 2021). A site's number counts its element's sites in the structure's order."], "caution": "Some of these results are doubtful; see the notes after them.", "values": {"sites": {"Cu1": {"Vzz_1e21_V_per_m2": -1.8, "asymmetry": 0.68, "Vzz_axis": "along a", "isotope": "63Cu", "quadrupole_coupling_size_MHz": 9.56, "highest_NQR_line_MHz": 5.13}, "Cu2": {"Vzz_1e21_V_per_m2": 0.96, "asymmetry": 0.22, "Vzz_axis": "at 48° to its shortest bond (to Zn)", "isotope": "63Cu", "quadrupole_coupling_size_MHz": 5.08, "highest_NQR_line_MHz": 2.56}, "Cu3": {"Vzz_1e21_V_per_m2": 1.14, "asymmetry": 0.96, "Vzz_axis": "towards a neighbouring Zn", "isotope": "63Cu", "quadrupole_coupling_size_MHz": 6.06, "highest_NQR_line_MHz": 3.46}, "Zn": {"Vzz_1e21_V_per_m2": -0.84, "asymmetry": 0.4, "isotope": "67Zn", "quadrupole_coupling_size_MHz": 2.47, "highest_NQR_line_MHz": 0.718}}}, "structure": {"cell": {"a": 11.442, "b": 4.412, "c": 6.656, "beta": 93.46}, "sites": [["Cu", "4e", 0, 0.1693, 0.25], ["Cu", "8f", 0.1439, 0.1693, 0.9649], ["Cu", "8f", 0.2145, 0.3292, 0.3191], ["Zn", "8f", 0.0751, 0.3263, 0.6057]], "relaxed_in": "r²SCAN", "starting_structure": "a calculated one from the Alexandria database"}, "ground_state": {"method": "r²SCAN", "program": "dft", "energy_above_hull_meV_per_atom": 8, "magnetic_order": "none"}, "notes_on_the_results": {"notes": ["At Cu1, a coarser mesh of k-points changes the gradient by 6%.", "At Cu2, a coarser mesh of k-points changes the gradient by 14%.", "At Cu3, a coarser mesh of k-points changes the gradient by 13%.", "By Löwdin's projections, Cu1's d orbitals hold 9.82 electrons, and dxy + dx²−y² − (dxz + dyz)/2 − dz² is −0.01, with z along the axis of Vzz; Cu2's d orbitals hold 9.81 electrons, and dxy + dx²−y² − (dxz + dyz)/2 − dz² is 0.00, with z along the axis of Vzz; Cu3's d orbitals hold 9.81 electrons, and dxy + dx²−y² − (dxz + dyz)/2 − dz² is 0.00, with z along the axis of Vzz. These counts move charge from anions to cations, so they compare only between sites with like neighbours, and to about 0.03 electron. A positive imbalance makes Vzz more positive, but uneven p orbitals, which aren't counted, often outweigh it.", "At Zn, a coarser mesh of k-points may change the gradient by up to a quarter, or by 0.04 × 10²¹ V/m² where it is small.", "Where the asymmetry is near 1, Vzz's sign and axis say little."]}, "run_times": {"this_property": ["r²SCAN single point with electric field gradients, 2 runs (14 atoms): 28 s (576 k-points) and 69 s (1,120 k-points) on 16 vCPUs (Intel Xeon).", "r²SCAN single point (14 atoms, 576 k-points): 35 s on 16 vCPUs (AMD EPYC).", "Together these used 35 vCPU-minutes."]}}